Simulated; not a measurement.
{"formula": "Sc3Au2In2", "space_group": "Cmmm", "property": "relaxed structure and formation energy", "method": {"name": "r²SCAN", "program": "our DFT code", "known_error": "On alloys and other crystals with few anions or none in our tests, it missed measured formation enthalpies by 0.05 eV per atom and volumes by 1.5% on average. Its competing phases and elements may have used any of our builds. Put on one zero, their energies agreed within 0.13 meV per atom in nine of ten, but about one magnetic run in fifty ended in another state."}, "notes": ["A learned potential took the relaxation's first steps, and DFT finished it. No distortion of lower symmetry was looked for, except any that an order of spins or orbitals brings, so the crystal may be unstable against one.", "The values with spin–orbit coupling rest on a further run, with no atom moved and the spins started along c. All the others leave it out. In our tests on six compounds, our DFT code and VASP differed by 0.01 eV per atom on average in the coupling's effect on the formation energy.", "The hull is built from a list of measured and predicted phases of these elements, in the same method. Most of those were relaxed by a learned potential and then loosely by DFT, which in a few left the potential's cell as it was.", "In our tests the cohesive energies of 22 transition metals missed by 0.4 eV per atom on average, and a compound carries its elements' errors in proportion.", "The states at the Fermi level are averaged over about 0.1 eV.", "A label such as Sc1 counts that element's sites, in the structure's order.", "The formation energy is relative to hcp Sc (ferromagnetic in r²SCAN, unlike the real metal; the moments lower that metal by about 40 meV per Sc atom), fcc Au and tetragonal In.", "Our list of phases has no other structure of this formula, so none was compared.", "r²SCAN can give a metal moments that are too large, or that the real one lacks, and can choose the wrong order."], "structure": {"cell": {"a": 4.314, "b": 21.087, "c": 3.228}, "sites": [["Sc", "2a", 0, 0, 0], ["Sc", "4i", 0, 0.162, 0], ["Au", "4j", 0, 0.2898, 0.5], ["In", "4j", 0, 0.4229, 0.5]], "relaxed_in": "r²SCAN", "before_relaxation": {"source": "a calculated one from the Alexandria database", "space_group": "Cmmm", "cell": {"a": 4.371, "b": 21.11, "c": 3.229}, "sites": [["Sc", "2a", 0, 0, 0], ["Sc", "4i", 0, 0.1615, 0], ["Au", "4j", 0, 0.2898, 0.5], ["In", "4j", 0, 0.4239, 0.5]]}}, "values": {"formation_energy_eV_per_atom": -0.67, "energy_above_hull_meV_per_atom": 87, "cohesive_energy_eV_per_atom": 4.06, "band_gap_eV": 0.0, "states_at_fermi_level_per_eV_per_atom": 0.52, "unenhanced_sommerfeld_coefficient_mJ_per_K2_per_mol_of_atoms": 1.24, "density_g_per_cm3": 8.58, "volume_Å3_per_atom": 20.97, "magnetic_order": "antiferromagnetic", "kind_of_order_is_decided_in_this_method": true, "net_moment_μB_per_formula_unit": 0.0, "formation_energy_with_spin_orbit_eV_per_atom": -0.693, "band_gap_with_spin_orbit_eV": 0.0, "states_at_fermi_level_with_spin_orbit_per_eV_per_atom": 0.53, "dimensions_of_bonding": 3, "is_polar": false, "nearest_neighbours_Å": {"Au–Au": 2.73, "Au–In": 2.81, "Sc–Au": 2.88, "Sc–In": 3.15}, "neighbours": {"Sc1": "8 In at 3.15 Å and 4 Sc (2 at 3.23 and 2 at 3.42 Å) [cuboctahedron]", "Sc2": "6 Au (4 at 2.88 and 2 at 3.14 Å), 3 Sc (2 at 3.23 and 1 at 3.42 Å) and 4 In at 3.24 Å", "Au": "4 Au (2 at 2.73 and 2 at 3.23 Å), 1 In at 2.81 Å and 6 Sc (4 at 2.88 and 2 at 3.14 Å)", "In": "1 Au at 2.81 Å, 8 Sc (4 at 3.15 and 4 at 3.24 Å) and 3 In (2 at 3.23 and 1 at 3.25 Å) [cuboctahedron]"}, "lowest_mixture_of_other_formulas": [{"formula": "Sc5Au2In4", "space_group": "Pbam", "share_of_atoms": 0.524, "formation_energy_eV_per_atom": -0.695, "structure_is_by_analogy": true}, {"formula": "Sc2Au2In", "space_group": "P4_2/mnm", "share_of_atoms": 0.476, "formation_energy_eV_per_atom": -0.825, "structure_is_from": "the Materials Project"}], "energy_above_that_mixture_meV_per_atom": 87}, "run_times": {"relaxation_and_ground_state": ["The learned potential PET-MAD, first guess at the structure, which DFT may not use (7 atoms): 18 s on 4 vCPUs (AMD EPYC).", "Our DFT code, r²SCAN single point, 7 runs (7 atoms): from 6 s (80 k-points, spin-polarised) to 31 s (400 k-points, spin-polarised, light settings) on 4 vCPUs, summing to 2.6 min.", "Our DFT code, r²SCAN single point, 5 runs (spin-polarised): from 12 s (7 atoms, 624 k-points) to 46 s (14 atoms, 312 k-points) on 16 vCPUs, summing to 2.4 min.", "Our DFT code, r²SCAN relaxation, 2 runs (spin-polarised): 15 s (7 atoms, 280 k-points, 6 steps) and 51 s (14 atoms, 312 k-points, 4 steps) on 16 vCPUs.", "Our DFT code, r²SCAN single point, 3 runs (14 atoms, spin-polarised, light settings): from 43 s (162 k-points) to 66 s (160 k-points) on 16 vCPUs (AMD EPYC), summing to 2.7 min.", "Our DFT code, r²SCAN single point with band energies (14 atoms, 312 k-points, bands at 226 k-points, spin-polarised): 48 s on 16 vCPUs (Intel Xeon).", "Our DFT code, r²SCAN single point with density of states (14 atoms, 72 k-points, 576-point k-mesh for the density of states, spin-polarised): 27 s on 16 vCPUs (AMD EPYC).", "Our DFT code, r²SCAN+SOC single point with density of states (14 atoms, 72 k-points, 576-point k-mesh for the density of states): 6.3 min on 16 vCPUs (Intel Xeon).", "Together these used 3.9 vCPU-hours."]}}